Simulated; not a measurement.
{"formula": "TiWRe", "space_group": "Cmcm", "property": "Bader charges", "method": {"name": "r²SCAN, with Bader's analysis of the density", "program": "our DFT code", "known_error": "In our tests on over 100 crystals, our DFT code's and VASP's mean charges of an element differed by 0.01 e in the median, and by about 0.3 e at most, in perchlorates, where our DFT code's match a calculation with all the electrons."}, "notes": ["A Bader charge is not an oxidation state: in a salt it's usually smaller, and in an alloy it also counts how the atoms share the space.", "Our own script averages the atoms' charges, and gives any maximum of the density on a bond between two like atoms of a non-metal or metalloid to those atoms.", "Electrons between the atoms, as in an electride, count as an atom's unless the density has a maximum there.", "The values leave out spin–orbit coupling."], "structure": {"cell": {"a": 3.124, "b": 13.463, "c": 4.382}, "sites": [["Ti", "4c", 0, 0.0798, 0.25], ["W", "4c", 0, 0.7548, 0.25], ["Re", "4c", 0, 0.4144, 0.25]], "relaxed_in": "r²SCAN", "starting_structure": "a calculated one from the Alexandria database"}, "values": {"mean_charges_e": {"Ti": 1.37, "W": -0.1, "Re": -1.27}, "mean_basin_volumes_Å3": {"Ti": 9.2, "W": 16.5, "Re": 20.4}}, "ground_state": {"method": "r²SCAN", "program": "our DFT code", "energy_above_hull_meV_per_atom": 0, "magnetic_order": "none"}, "run_times": {"this_property": ["Our DFT code, r²SCAN single point with Bader charges (6 atoms, 972 k-points): 53 s on 4 vCPUs (Intel Xeon)."]}}